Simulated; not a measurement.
{"formula": "La3Ni", "space_group": "Pnma", "property": "magnetic ordering temperature, exchange couplings and magnons", "method": {"name": "r²SCAN linear response, with a classical Monte Carlo", "program": "The DFT code and UppASD 6.0.2"}, "notes": ["The spins are turned slightly, with all the electrons free to relax, and the energy is mapped on E = −Σ J e·e over pairs of unit vectors, so a positive J favours parallel spins.", "The response is on a k-mesh of 192 points, with 172 empty bands and a smearing of 0.1 eV.", "The Curie–Weiss temperature is much rougher than an ordering temperature, and can have the wrong sign where couplings compete.", "A coupling's neighbours are the number of such pairs that an atom of its first site has, on average.", "An element's sites are numbered as they come in the structure."], "caution": "Some of these results are doubtful; see the notes after them.", "structure": {"cell": {"a": 7.104, "b": 10.273, "c": 6.686}, "sites": [["La", "4c", 0.0429, 0.25, 0.1433], ["La", "8d", 0.1615, 0.0695, 0.6754], ["Ni", "4c", 0.379, 0.25, 0.9331]], "relaxed_in": "r²SCAN", "starting_structure": "a calculated one from the Materials Project"}, "values": {"curie_temperature_K": 9.6, "mean_field_temperature_K": 12, "curie_weiss_temperature_K": 12, "model_keeps_the_order": true, "magnon_bandwidth_meV": 75, "mean_spins_with_what_they_induce_μB": {"La1": 0.14, "La2": 0.11}, "chief_couplings": [{"pair": "La2–La2", "distance_Å": 3.58, "neighbours": 1, "J_meV": 0.44}, {"pair": "La2–La2", "distance_Å": 3.69, "neighbours": 2, "J_meV": 0.22}, {"pair": "La2–La2", "distance_Å": 3.71, "neighbours": 1, "J_meV": -0.06}, {"pair": "La2–La2", "distance_Å": 3.85, "neighbours": 2, "J_meV": 0.31}, {"pair": "La1–La2", "distance_Å": 3.73, "neighbours": 2, "J_meV": 0.06}, {"pair": "La1–La2", "distance_Å": 3.79, "neighbours": 2, "J_meV": 0.35}, {"pair": "La1–La2", "distance_Å": 3.91, "neighbours": 2, "J_meV": 0.31}, {"pair": "La1–La2", "distance_Å": 3.91, "neighbours": 2, "J_meV": 0.1}, {"pair": "La1–La2", "distance_Å": 4.1, "neighbours": 2, "J_meV": 0.3}, {"pair": "La1–La1", "distance_Å": 3.83, "neighbours": 2, "J_meV": 0.25}, {"pair": "La1–La1", "distance_Å": 5.52, "neighbours": 2, "J_meV": -0.18}]}, "ground_state": {"method": "r²SCAN", "program": "dft", "energy_above_hull_meV_per_atom": 0, "magnetic_order": "ferromagnetic", "kind_of_order_is_decided_in_this_method": false}, "notes_on_the_results": {"notes": ["No d or f shell in it has a moment of over 0.25 μB, so the model takes the atoms with the largest moments for its spins. Such moments needn't act as rigid spins, so its temperatures may be far off.", "In this calculation it is a metal.", "All of one atom's couplings add up to: La1 +3.18, La2 +2.99 meV. The model fades them out between 7 and 14 Å, and each sum is of the faded ones, though the chief couplings are given whole.", "In the model this order is stable against every small turn, so no spiral, canting or other order lies lower.", "Moments this small change their size as they turn, which the model leaves out, so the temperatures may be wrong by a factor of two or more.", "The magnons are from linear spin-wave theory without anisotropy, and the stiffness D of ħω = Dq² is 197 meV Å², the geometric mean of three principal values that run from 170 to 230. That is an exchange stiffness A of 0.24 pJ/m. But the long waves depend too much on distant couplings for that to be given as a value. The higher magnons would be broadened by the electrons' spin flips.", "The remaining notes are on the crystal's structure and ground state.", "The magnetic order is undecided, since the lowest states are too close to rank with confidence. DFT often gives a metal weak moments that the real one lacks, so this one's may not be real."]}, "run_times": {"this_property": ["r²SCAN single point (16 atoms, 36 k-points, spin-polarised, light settings): 53 s on 4 vCPUs (AMD EPYC).", "r²SCAN single point with exchange couplings (16 atoms, 192 k-points, spin-polarised): 2.5 h on 16 vCPUs (AMD EPYC).", "UppASD, classical Heisenberg Monte Carlo temperature scan with the model's ground state and spin waves (12 spins and 1,668 couplings per cell, supercells of some thousands of spins): 37 s on 16 vCPUs (AMD EPYC).", "Together these used 40 vCPU-hours."]}}